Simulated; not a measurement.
{"formula": "SrZnF5", "space_group": "C2/c", "property": "relaxed structure and formation energy", "method": {"name": "r²SCAN", "program": "dft", "known_error": "On oxides and halides in our tests, it missed measured formation enthalpies by 0.07 eV per atom and volumes by 1% on average. Its competing phases and elements may have used any of our builds. Put on one zero, their energies agreed within 0.13 meV per atom in nine of ten, but about one magnetic run in fifty ended in another state."}, "notes": ["A learned potential took the relaxation's first steps, and DFT finished it. No distortion of lower symmetry was looked for, except any that an order of spins or orbitals brings, so the crystal may be unstable against one.", "The hull is built from a list of measured and predicted phases of these elements, in the same method. Most of those were relaxed by a learned potential and then loosely by DFT, which in a few left the potential's cell as it was.", "A label such as F1 counts that element's sites, in the structure's order.", "The formation energy is relative to fcc Sr (ferromagnetic in r²SCAN, unlike the real metal; the moments lower that metal by about 8 meV per Sr atom), hcp Zn and F₂ molecules.", "Our list of phases has no other structure of this formula, so none was compared.", "Its gap is called direct or indirect in the zone of the magnetic cell, which is twice as large as the crystal's primitive cell and folds its bands.", "r²SCAN can choose the wrong magnetic order, or give one to a crystal that really has none."], "caution": "Some of these results are doubtful; see the notes after them.", "structure": {"cell": {"a": 9.33, "b": 6.565, "c": 8.013, "beta": 115.43}, "sites": [["Sr", "4e", 0, 0.4487, 0.25], ["Zn", "4a", 0, 0, 0], ["F", "4e", 0, 0.069, 0.25], ["F", "8f", 0.008, 0.291, 0.9721], ["F", "8f", 0.2166, 0.013, 0.6098]], "relaxed_in": "r²SCAN", "before_relaxation": {"source": "a calculated one from the Alexandria database", "space_group": "C2/c", "cell": {"a": 9.431, "b": 6.68, "c": 8.146, "beta": 115.08}, "sites": [["Sr", "4e", 0, 0.4513, 0.25], ["Zn", "4a", 0, 0, 0], ["F", "4e", 0, 0.0692, 0.25], ["F", "8f", 0.0022, 0.2937, 0.9721], ["F", "8f", 0.2205, 0.0056, 0.6082]]}}, "values": {"formation_energy_eV_per_atom": -2.875, "energy_above_hull_meV_per_atom": 59, "cohesive_energy_eV_per_atom": 3.97, "band_gap_eV": 0.22, "gap_is_direct": true, "least_direct_gap_eV": 0.22, "density_g_per_cm3": 3.72, "volume_Å3_per_atom": 15.83, "magnetic_order": "antiferromagnetic", "kind_of_order_is_decided_in_this_method": true, "net_moment_μB_per_formula_unit": 0.0, "dimensions_of_bonding": 3, "is_polar": false, "nearest_neighbours_Å": {"Zn–F": 1.83, "Sr–F": 2.4}, "neighbours": {"Sr": "7 F (2 at 2.40, 2 at 2.45 and 3 at 2.49 Å) [distorted SrF₇ pentagonal bipyramid]", "Zn": "6 F (2 at 1.83, 2 at 1.93 and 2 at 2.05 Å) [ZnF₆ octahedron, uneven bonds, angles 85 to 95°]", "F1": "2 Zn at 2.05 Å (155° apart) and 1 Sr at 2.49 Å", "F2": "1 Zn at 1.93 Å and 2 Sr at 2.45 and 2.49 Å", "F3": "1 Zn at 1.83 Å and 1 Sr at 2.40 Å"}, "shortest_distances_of_other_pairs_Å": {"Sr–Zn": 3.56}, "lowest_mixture_of_other_formulas": [{"formula": "SrF2", "space_group": "Fm-3m", "share_of_atoms": 0.429, "formation_energy_eV_per_atom": -4.24, "structure_is_from": "the Materials Project"}, {"formula": "ZnF2", "space_group": "P4_2/mnm", "share_of_atoms": 0.429, "formation_energy_eV_per_atom": -2.591, "structure_is_from": "the Materials Project"}, {"formula": "F2", "space_group": "C2/c", "share_of_atoms": 0.143, "formation_energy_eV_per_atom": -0.048, "structure_is_from": "the Materials Project"}], "energy_above_that_mixture_meV_per_atom": 59}, "notes_on_the_results": {"notes": ["Through its 7 F, Sr shares edges with 2 Sr and 2 Zn, and corners with 4 Zn. Through its 6 F, Zn shares edges with 2 Sr, and corners with 4 Sr and 2 Zn (Zn–F–Zn 155°).", "In r²SCAN, a gap as narrow as this crystal's is often half the real one, or less."]}, "run_times": {"relaxation_and_ground_state": ["The learned potential PET-MAD, first guess at the structure, which DFT may not use (14 atoms): 19 s on 4 vCPUs (AMD EPYC).", "r²SCAN single point, 2 runs (14 atoms): 14 s (48 k-points, spin-polarised) and 15 s (128 k-points, light settings) on 4 vCPUs (AMD EPYC).", "r²SCAN single point, 11 runs (spin-polarised): from 8 s (14 atoms, 128 k-points, light settings) to 46 s (28 atoms, 192 k-points) on 16 vCPUs (AMD EPYC), summing to 3.3 min.", "r²SCAN relaxation, 2 runs (192 k-points, spin-polarised): 28 s (14 atoms, 7 steps) and 70 s (28 atoms, 5 steps) on 16 vCPUs (AMD EPYC).", "r²SCAN single point with band energies, 2 runs (28 atoms, 192 k-points, spin-polarised): 68 s (bands at 41 k-points) and 2.4 min (bands at 166 k-points) on 16 vCPUs (AMD EPYC).", "Together these used 2.3 vCPU-hours."]}}